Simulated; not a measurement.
{"property": "adsorption energy", "adsorbate": "imidazole", "adsorbate_name": "imidazole", "adsorbate_formula": "C3H4N2", "surface": "bare monoclinic WO₃(001)", "series": ["Adsorption of aromatic rings on bare monoclinic WO₃(001), changing the ring"], "definition": "The energy of the slab with one adsorbate, less those of the relaxed clean slab and the free adsorbate, so that a negative one means binding. It has no zero-point, thermal or spin–orbit term.", "method": "Plane-wave PAW DFT, with a dipole correction and Gaussian smearing of 0.01 eV, extrapolated to none. r²SCAN+rVV10 relaxed the slabs at a cutoff of 570 eV with a shifted 2×2 mesh. rev-vdW-DF2, RPBE-D3, HSE06-D3 and ωB97M-V are self-consistent single points on those structures, at 510 eV (570 for ωB97M-V). D3 is the dftd3 library's, with zero damping for RPBE and Becke–Johnson damping for HSE06. The free adsorbate is in a box, at Γ, relaxed from a conformer that the learned potential OrbMol chose. The DFT code's cutoffs are the middle of a smooth edge, and its single points have its search for lower electronic states. The slab's runs have no spin, and that with the adsorbate was tested for a magnetic state.", "slab": "The slab was cut from the bulk crystal, with 4 layers of octahedra, of which the lowest 2 are held. Half of the outer W keep their upright O. Its back is bare and relaxed. Its cell has 96 O and 32 W, and one adsorbate on one side, which is 0.92 per nm².", "search": "The learned potential PET-MAD with D3 and another learned potential proposed poses from 240 starts and 48 further moves. DFT took a few steps in 10 trials, and went on to relax 4. The search was for the whole molecule, and didn't look for its reactions, whose products may lie much lower. Starts were put in contact, so a barrier may lie between the gas and a structure here.", "known_errors": "Against 25 measured energies of small molecules on bare MgO, TiO₂ and ZnO, r²SCAN+rVV10 passed our check. It missed them by 0.12 eV on average (20% of their mean), always binding too strongly, and changes between like cases by 0.08 eV (23%). The other methods' errors in the energies were 9% in rev-vdW-DF2, 17% in RPBE-D3, 24% in HSE06-D3 and 19% in ωB97M-V. In 76 adsorptions of molecules on silicon and, less often, its oxide and nitride, mostly weak ones, the mean differences from our values corrected to CCSD(T) were 8% (0.05 eV) for r²SCAN+rVV10, 10% for rev-vdW-DF2, 12% for ωB97M-V, 15% for RPBE-D3 and 17% for HSE06-D3. In 70 random cases, two searches that were at least as thorough as this one differed by over 0.05 eV in five (by up to 1.2 eV, or about 50%), and in a sixth only one of them found a minimum with the molecule whole. So a lower structure is missed in a few per cent or more. In 25 cases, 1.3 to 2 times the area moved the energy by 0.02 eV on average (1%), and 0.19 at most. In 27 cases on nine crystalline faces, a slab half as thick again moved it by 0.01 eV on average (1%) and 0.08 at most, but on rutile TiO₂(110) the thickness moved it by up to 0.3 eV (12%).", "notes": ["The crystal's relaxed lattice is up to 2.5% from the measured one (Acta Cryst. B 25, 1420), and the slab's W planes lie 3 to 4% further apart than in that relaxed crystal."], "adsorption_energy_eV": {"r²SCAN+rVV10": -1.7, "rev-vdW-DF2": -1.49, "RPBE-D3": -1.24, "HSE06-D3": -1.54, "ωB97M-V": -1.69}, "agreement": "The 5 functionals agree on the sign. They span 0.46 eV, or 27% of r²SCAN+rVV10's value.", "log10_of_the_desorption_rate_per_s": {"about": "Only an estimate, which takes the binding energy for the barrier. Its prefactor of 1e16 per second is assumed, and could be off by two or three powers of ten. Each 0.1 eV of error in the energy is about another, and r²SCAN+rVV10 mostly binds too strongly, so the true rate is probably higher, and may lie outside the range. A reaction may come first.", "150 °C": {"r²SCAN+rVV10": -4, "range_over_the_functionals": [-4, 1]}, "300 °C": {"r²SCAN+rVV10": 1, "range_over_the_functionals": [1, 5]}}, "in_r²SCAN+rVV10": {"geometry": {"about": "A bond here is a distance within 0.4 Å of the sum of two covalent radii, or 0.3 Å with H.", "binding": "1 of its N is bonded to 1 W of the surface.", "bonds_to_the_surface": {"adsorbate N (which had bonds to 2 C) to surface W (which had bonds to 5 O)": {"ang": [2.29], "bond_index_ICOBI": [0.33]}}, "height_of_its_lowest_N_over_the_outermost_O_ang": -0.03, "its_most_changed_bonds_free_and_adsorbed_ang": {"C–N": [[1.361, 1.34], [1.311, 1.321], [1.372, 1.379], [1.374, 1.377]]}, "angles_free_and_adsorbed_deg": {"at its bonded N": [[105.4], [106.9]]}, "largest_move_in_the_slab_but_for_H_ang": {"O": 0.15}, "shortest_distance_to_its_periodic_images_ang": 6.24}, "parts_of_the_energy_eV": {"straining_the_slab": 0.31, "straining_the_adsorbate": 0.05, "between_its_periodic_images_without_the_slab": 0.02, "joining_the_two_in_those_shapes": -2.08}, "rVV10's_term_within_the_whole_eV": -0.37, "bader_charges_e": {"net_on_the_adsorbate's_atoms": 0.15, "at_its_closest_bonds_before_and_after": {"adsorbate N (which had bonds to 2 C)": [-1.19, -1.31], "surface W (which had bonds to 5 O)": [3.13, 3.17]}}, "dipole_of_the_free_adsorbate_debye": 3.76, "shift_of_the_vacuum_level_on_adsorption_eV": -1.61, "other_relaxed_structures": [{"binding": "Its C is near enough to the surface's W for a long or partial bond. It donates 1 hydrogen bond.", "closest_bonds": ["adsorbate C (which had bonds to 1 C, 1 H and 1 N) to surface W (which had bonds to 5 O), 3.03 Å"], "energy_from_the_same_zero_eV": -0.84}], "structure": {"about": "In Å, from the slab's nearest atom, with z along the outward normal.", "cell_ang": [[10.416, 0.0, 0.0], [-0.042, 10.416, 0.0], [0.0, 0.0, 37.0]], "adsorbate": ["C 0.00 -0.86 3.17", "C -0.08 -0.38 4.44", "N -0.15 0.99 4.31", "C -0.11 1.30 3.00", "N -0.02 0.19 2.28", "H 0.07 -1.88 2.83", "H -0.10 -0.87 5.39", "H -0.23 1.66 5.05", "H -0.15 2.30 2.62"], "nearest_atoms_of_the_slab": ["W 0.00 0.00 0.00", "O 2.31 2.59 2.34", "O -2.71 2.27 2.29", "O 1.08 -1.48 0.44", "O -1.53 -1.11 0.46", "O 2.51 -2.93 2.29", "O -1.20 1.48 0.13", "O 1.44 1.17 0.11", "O -1.49 4.09 0.65", "O 1.03 3.79 0.23", "O -2.90 -2.58 2.32", "W -2.64 2.60 0.63", "O -1.16 -3.77 0.55", "W 2.54 2.67 0.66", "W 2.60 -2.61 0.63", "W -2.67 -2.54 0.64", "O 1.39 -4.07 0.05"]}}, "orbital_levels_from_the_vacuum_eV": {"about": "A thin slab's edges differ from a thick crystal's, and may be those of either face. An empty level within 1.2 eV of the vacuum is left out.", "r²SCAN+rVV10": {"clean_slab_over_the_whole_zone": {"highest_filled": -8.24, "lowest_empty": -6.9}, "free_adsorbate": {"highest_filled": -5.85}, "clean_slab_on_the_mesh": {"highest_filled": -8.37, "lowest_empty": -6.31}, "with_the_adsorbate_on_the_mesh": {"highest_filled": -6.15, "lowest_empty": -4.7, "shares_of_those_on_the_adsorbate": [0.95, 0.0]}}, "HSE06": {"clean_slab_over_the_whole_zone": {"highest_filled": -8.99, "lowest_empty": -6.78}, "free_adsorbate": {"highest_filled": -6.36}, "clean_slab_on_the_mesh": {"highest_filled": -9.12, "lowest_empty": -6.17}, "with_the_adsorbate_on_the_mesh": {"highest_filled": -6.63, "lowest_empty": -4.56, "shares_of_those_on_the_adsorbate": [0.96, 0.0]}}}, "runs_below": "They are those on the slab with its adsorbate, and any that ran out of memory. The references' had like inputs, and are left out with their warnings. The first steps were stopped after six on purpose, which the DFT code can call a failure.", "run_times": ["relaxations with a learned potential, and not DFT (137 atoms): 43 s on one shared H100.", "search for poses with the learned potential PET-MAD-S 1.6.0 and D3 (137 atoms): 2,123 s on 16 vCPUs (AMD EPYC).", "r²SCAN+rVV10 first steps from several poses in the DFT code, 3 runs (137 atoms): 970 to 1,969 s each on 8 vCPUs (AMD EPYC, Intel Xeon).", "r²SCAN+rVV10 relaxation, 4 runs (137 atoms): 632 to 964 s each on 8 vCPUs (AMD EPYC, Intel Xeon).", "r²SCAN+rVV10 single point, 3 runs (137 atoms): 797 to 1,540 s each on 16 vCPUs (AMD EPYC, Intel Xeon).", "rev-vdW-DF2 and RPBE single points (137 atoms): 116 s on 8 vCPUs (AMD EPYC).", "HSE06 single point (137 atoms): 1,553 s on 16 vCPUs (AMD EPYC).", "run in the DFT code that needed more memory: 2,920 s on 16 vCPUs (AMD EPYC).", "ωB97M-V single point (137 atoms): 3,465 s on 32 vCPUs (Intel Xeon)."]}